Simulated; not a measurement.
{"formula": "MgSO4·H2O", "space_group": "C2/c", "property": "point defect", "of": {"defect": "Mg vacancy"}, "method": {"name": "HSE06 supercell at one k-point, with the atoms held where r²SCAN left them after a search in PBEsol, and corrected for its size", "program": "VASP 6.6.1, with our DFT code for the band gap and the permittivities, and pydefect 0.10.1 for the correction", "known_error": "This sort of defect wasn't checked systematically, but donors' levels deeper than 0.1 eV were 0.3 eV from measured ones on average, and anion vacancies' 0.5 eV; it binds localised holes less deeply than our study in r²SCAN, by up to 2 eV in the widest gaps."}, "notes": ["Charges from +4 to −2 were calculated, in a supercell of 90 atoms whose images lie 10.3 Å apart. There, at one mean-value k-point, away from Γ, VASP relaxed 41 defect structures with PBEsol, and then, with r²SCAN, the best at each charge that the defect held. A relaxation stops, often at its first step in the second functional, once it is predicted to gain under 4 meV more in the first or 8 meV in the second, and that gain is counted. One that runs out of steps may have up to 50 meV left. The size correction (after Kumagai and Oba) uses a static permittivity of 4.5 to 7.8 by axis.", "Only the nearest neighbours are listed, so longer bonds may be left out.", "The remaining notes are on the crystal's structure and ground state.", "The gap in r²SCAN is typically 20 to 30% too narrow, by our tests."], "caution": "Some of these results are doubtful; see the notes after them.", "structure": {"cell": {"a": 6.783, "b": 7.775, "c": 7.507, "beta": 116.09}, "sites": [["Mg", "4c", 0.25, 0.25, 0], ["H", "8f", 0.0875, 0.0439, 0.7057], ["S", "4e", 0, 0.4113, 0.25], ["O", "4e", 0, 0.8812, 0.25], ["O", "8f", 0.0259, 0.3037, 0.1013], ["O", "8f", 0.1972, 0.477, 0.8466]], "relaxed_in": "r²SCAN", "starting_structure": "a measured one from the Crystallography Open Database"}, "values": {"host_band_gap_eV": 7.67, "stable_charges": null, "transition_levels": [{"charges": "+2/+1", "above_valence_band_eV": 0.25, "below_conduction_band_eV": 7.42}, {"charges": "+1/0", "above_valence_band_eV": null, "below_conduction_band_eV": null}, {"charges": "0/-2", "above_valence_band_eV": null, "below_conduction_band_eV": null}]}, "ground_state": {"method": "r²SCAN", "program": "our DFT code", "energy_above_hull_meV_per_atom": 0, "magnetic_order": "none"}, "notes_on_the_results": {"notes": ["VASP then ran HSE06 on five of the defect's structures and on the perfect cell, with the atoms held. Those are the states that were stable in r²SCAN or might become so, and the hybrid hasn't tested any other charge. The valence-band top is the perfect cell's highest level, moved by r²SCAN's step from its k-point to the true top, and the gap of 7.7 eV is HSE06's by our DFT code.", "The study in r²SCAN has these doubts. The closed shell at a charge of 0 came out unstable beside a stable open one, from whose structure it wasn't started. So a lower form or spin of it may have been missed, and its energy and levels aren't settled. By this method a hole also traps itself in the perfect crystal, by 0.91 eV, so no more than the rest of its depth binds it to the defect. The hybrid ran only on its structures, so a level beside a charge of 0 isn't settled here either.", "A hybrid can put a charge's structures and spins in another order than r²SCAN does, and tends to favour bonds between anions. So any other one that r²SCAN had relaxed was to be repeated too, if by r²SCAN's differences of energy it would come within 0.2 eV of being stable in HSE06, within 0.5 eV at a charge that HSE06 hadn't yet run, or within 0.8 eV where it has more such bonds than r²SCAN's choice. None came so near.", "As the Fermi level rises through the gap, the defect's charge seems to go from +2 to +1, then 0, then −2. (+2/+1) lies 0.25 eV above the valence-band top and 7.42 eV below the conduction-band bottom. (+1/0) isn't settled, and came out 0.99 eV above the valence-band top and 6.68 eV below the conduction-band bottom. (0/−2) isn't settled, and came out 1.83 eV above the valence-band top and 5.84 eV below the conduction-band bottom. It takes more than one electron at once (negative U), and there the charge −1 lies 0.22 eV higher.", "At a charge of −2, one H atom nearby moves 1.4 Å towards the site, and then has 1 O at 0.97 Å. At a charge of 0, one H atom nearby moves 2.2 Å, and then has 1 O at 1.02 Å, while one other H atom moves 1.6 Å towards the site, and two O have formed a bond of 1.45 Å. At a charge of +1, with one unpaired electron and 69% of the atoms' spin on one O, one H atom nearby moves 2.6 Å, into the empty site, and then has 1 O at 1.03 Å, while one other H atom moves 2.2 Å, and two O have formed a bond of 1.34 Å. At a charge of +2, one H atom nearby moves 3.5 Å, into the empty site, and then has 1 O at 1.01 Å, while one other H atom moves 2.2 Å, and 3 atoms have between them formed 2 O–O bonds of 1.38 to 1.56 Å.", "At a charge of +2, HSE06 leaves a force of 1.3 eV/Å, net of any in the perfect cell, on an atom, so that state might gain up to some tenths of an eV by relaxing. With self-interaction taken out, the study in r²SCAN traps a hole 2.92 eV from the valence-band top, at a charge of −1. Methods can differ by half an eV or more on such a carrier, even on one structure.", "Where this defect's charge is +2, an atom has left its site, or a carrier lies some way off, so the defect has no clear centre. The size correction's point charge is then put at whichever of several places, among the defect's parts, makes the correction largest. One point charge describes so extended a defect only roughly, so that energy and its levels are less sure.", "At a charge of +4 and +2 at least one starting structure didn't settle, or rearranged the whole cell, and is left out. At a charge of 0 or above, the vacancy's holes can bond the anions around it in many ways. So further starting structures brought those anions together, or moved one towards the empty site. The most promising new structures, if any, were also relaxed in r²SCAN, and count where it finds them clearly lower. A still lower one isn't ruled out. That near the valence-band top, and at so high a charge, (+2/+1) may not lie in the gap at all, given the error of the correction for the cell's size.", "In the study in r²SCAN, the last hole at a charge of +2 is bound hardly more deeply, if at all, than one that traps itself in the perfect crystal, which gains 0.91 eV with its self-interaction avoided. So it may belong or pass to the host, and that charge may not be stable. HSE06 often makes so wide a gap too narrow, by a few tenths of an eV or, in the widest, by over 2 eV, so levels may lie further from one edge or both than is given, and one just inside the true gap may be missed."]}, "run_times": {"this_property": ["Our DFT code, r²SCAN single point (18 atoms, 63 k-points): 14 s on 4 vCPUs (Intel Xeon).", "Our DFT code, HSE06 single point (18 atoms, 30 k-points): 28 s on 16 vCPUs (Intel Xeon).", "Our DFT code, r²SCAN single point with band energies (18 atoms, 135 k-points, bands at 4 k-points): 21 s on 4 vCPUs (Intel Xeon).", "Our DFT code, r²SCAN DFPT Γ-point phonons, permittivity and Born charges with their ground state (18 atoms, 63 k-points, further k-points of its own for the field's response): 24 s on 16 vCPUs (AMD EPYC).", "pydefect, finite-size charge corrections, 50 runs: 1 to 6 s each on 4 vCPUs, summing to 2.2 min.", "Its runs, timed or not, include those on the perfect crystal, and the semilocal search for the defect's structures."]}}